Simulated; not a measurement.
{"formula": "Ti5Cr7", "space_group": "P-3m1", "property": "magnetic ground state among collinear orders", "method": {"name": "r²SCAN", "program": "dft", "known_error": "On metals of V to Ni other than oxides and halides in our tests, it told rightly whether a magnet has a net moment or is an antiferromagnet in 82 of 96, made strong magnets' net moments 14% too large on average, and gave moments to 13 of 22 that have no magnetic order. Its competing phases and elements may have used any of our builds. Put on one zero, their energies agreed within 0.13 meV per atom in nine of ten, but about one magnetic run in fifty ended in another state."}, "notes": ["The moments are spins alone, and a site's is that within a sphere whose radius is about 0.4 of its atom's shortest bond.", "A label such as Cr2 counts that element's sites, in the structure's order.", "r²SCAN puts the magnetic metals Cr, Fe and Co too low in energy beside many of their compounds, so one that has been made can seem unstable, most of all where that element is among its competing phases.", "Plain r²SCAN's moments in the antiferromagnetic metals that we tested were about right where the measured ones are large, but 1 to 2 μB too high where those are about 2 μB or less. Plain r²SCAN also gives moments, small or large, to many metals that have no magnetic order."], "caution": "Some of these results are doubtful; see the notes after them.", "structure": {"cell": {"a": 4.89, "c": 7.999}, "sites": [["Ti", "1a", 0, 0, 0], ["Ti", "2d", "1/3", "2/3", 0.065], ["Ti", "2d", "1/3", "2/3", 0.439], ["Cr", "1b", 0, 0, 0.5], ["Cr", "6i", 0.1718, 0.8282, 0.7411]], "relaxed_in": "r²SCAN", "starting_structure": "a guess, made by putting other elements into another crystal's structure, and relaxing or resizing it with learned potentials"}, "values": {"magnetic_order": "antiferromagnetic", "kind_of_order_is_decided_in_this_method": true, "net_moment_μB_per_formula_unit": 0.0, "site_moments_μB": {"Cr2": [1.03, -1.03, 0.56, -0.56]}, "list_of_orders": [{"order": "the ground state's order (spins opposed in 2/3 of the Cr2–Cr2 pairs at 2.36 Å and 1/3 at 4.12 Å)", "energy_meV_per_magnetic_atom": -2.9}, {"order": "spins opposed in all of the Cr2–Cr2 pairs at 2.36 Å and none at 4.12 Å (0.5 μB on only 2/3 of the Cr)", "energy_meV_per_magnetic_atom": -0.5}, {"order": "spins opposed in 2/3 of the Cr2–Cr2 pairs at 2.36 Å and 2/3 at 4.12 Å (0.3 to 0.6 μB on Cr)", "energy_meV_per_magnetic_atom": -0.4}, {"order": "spins opposed in 2/3 of the Cr2–Cr2 pairs at 2.36 Å and 2/3 at 4.12 Å (0.3 μB on Cr)", "energy_meV_per_magnetic_atom": -0.3}, {"order": "no moments", "energy_meV_per_magnetic_atom": 0}]}, "ground_state": {"method": "r²SCAN", "program": "dft", "energy_above_hull_meV_per_atom": 146}, "notes_on_the_results": {"notes": ["By their coarse meshes of k-points, the list's energies can be several meV off.", "Spins are opposed in 2/3 of the Cr2–Cr2 pairs at 2.37 Å and in 2/3 at 2.52 Å.", "This is the lowest state found from 18 collinear starts. The list's distances and energies, per magnetic atom, are from rougher runs with fewer k-points, on the structure relaxed from parallel spins. With the two compared states relaxed and with the full k-points, this state lies 4.4 meV per magnetic atom below the state without moments. The atoms that count as magnetic here are 6/7 of the Cr.", "In its magnetic order, a distortion strains the crystal by up to 0.3%, which is averaged out in the structure that is given."]}}